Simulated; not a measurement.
{"material": "amorphous Si₀.₉P₀.₁O₂.₀₅ on 4H-SiC", "family": "amorphous insulators on GaN and silicon carbide", "design": {"channel": "4H-SiC", "host": "Si", "guest": "P", "share": 0.1, "nitrogen": 0}, "what": "one periodic stack of amorphous Si₀.₉P₀.₁O₂.₀₅ and 4H-SiC(0001), with two interfaces", "formula": "C120H24O84P4Si151", "method": "Quenched from the melt with the learned potential PET-MAD, and partly relaxed in r²SCAN with the channel's inner planes held. The barriers use this stack's line-up, HSE06 edges for the channel, and dielectric-dependent PBE0 edges for the vibrating glass. The channel is two mirrored halves, whose backs are capped with hydrogen and face each other across a gap.", "check_against_measurements": {"summary": "Barriers for holes were compared with 18 photoemission values from three groups, mostly of simple oxides on GaN. A change of insulator within one group's values was 0.63 eV off, against 1.03 eV for predicting no change, but among the metal oxides alone it was hardly better than predicting no change. Barriers for electrons failed the same check (1.6 eV off, no better than no change), and oxynitrides, the interface's own dipole and the other properties are unchecked.", "properties": {"barrier for holes": {"bar": "missed, with an error in a change of 0.63 eV, where 0.5 was allowed and predicting no change gives 1.03", "least_change_taken_as_resolved": "0.65 eV"}}, "failed": {"barrier for electrons": "an error in a change of 1.63 eV, against a bar of 0.50 and 1.60 for predicting no change"}}, "known_limit": "Against 12 measured cases on GaN and SiC, ten of this method's conduction edges were within about 0.8 eV, as often high as low. MgO's was about 3 eV too low, and that of an oxide of Al and Ti 1.5 eV too high. So a change in the barrier for electrons between insulators was no better than predicting none.", "caveats": ["By our own rule, a cell is partly crystallised if its cations' strongest Bragg peak is over half a perfect crystal's. Glassy ones have 0.15 to 0.4 of it, and some lie between.", "The hybrid's gaps of these glasses can miss those of real films by about 2 eV either way. Silica's is 9.9 eV against a measured 8.9 (Afanas'ev and Stesmans, 2000), and MgO's barriers on GaN are 2.3 eV for holes and 0.1 for electrons, against a measured 1.2 and 2.8 (Supardan and colleagues, 2019)."], "against_photoemission": "This very pair wasn't compared. In the check's SiO₂ on 4H-SiC, the insulator's conduction edge over the channel's valence edge is 0.13 eV above one group's measured value, and the barrier for holes is 0.88 eV above one group's measured value. This design may miss by another amount.", "quench_ps": 13.8, "partly_crystallised": false, "strongest_bragg_peak_of_the_cations": 0.251, "barriers_ev": {"electrons": 3.537, "holes": 3.046}, "r2scan_gap_at_one_k_point_ev": 2.884, "largest_force_left_ev_angstrom": 0.068, "structure_from_learned_potential": {"lattice_angstrom": [[9.228, 5.328, 0.0], [-9.228, 5.328, 0.0], [0.0, 0.0, 45.408]], "sites_fractional": [["Si", 0.0093, 0.5099, 0.6029], ["Si", 0.1737, 0.8403, 0.6004], ["Si", 0.0099, 0.0131, 0.6043], ["Si", 0.1721, 0.34, 0.6019], ["Si", 0.3392, 0.6742, 0.6011], ["Si", 0.3372, 0.1755, 0.6044], ["Si", 0.5153, 0.5122, 0.6062], ["Si", 0.6756, 0.8358, 0.6029], ["Si", 0.5104, 0.0093, 0.6028], ["Si", 0.6791, 0.3407, 0.6064], ["Si", 0.8411, 0.6749, 0.6021], ["Si", 0.8301, 0.1649, 0.6041], ["C", 0.1723, 0.6723, 0.5874], ["C", 0.3403, 0.0086, 0.5902], ["C", 0.173, 0.1741, 0.5882], ["C", 0.3432, 0.5074, 0.5908], ["C", 0.508, 0.8389, 0.5897], ["C", 0.5092, 0.3409, 0.5926], ["C", 0.6734, 0.6709, 0.5883], ["C", 0.8398, 0.0038, 0.5898], ["C", 0.6725, 0.1759, 0.5888], ["C", 0.8412, 0.5065, 0.5904], ["C", 0.0074, 0.8432, 0.5899], ["C", 0.0015, 0.3378, 0.591], ["Si", 0.167, 0.667, 0.5468], ["Si", 0.3348, 0.0022, 0.5481], ["Si", 0.1674, 0.1674, 0.5476], ["Si", 0.3359, 0.5011, 0.5483], ["Si", 0.5017, 0.8343, 0.5479], ["Si", 0.5019, 0.3348, 0.5493], ["Si", 0.6671, 0.6668, 0.5476], ["Si", 0.8345, 0.0005, 0.5482], ["Si", 0.6677, 0.1689, 0.548], ["Si", 0.8341, 0.5002, 0.5483], ["Si", 0.0008, 0.8355, 0.5479], ["Si", 0.9994, 0.3337, 0.5485], ["C", 0.1667, 0.5, 0.5343], ["C", 0.3333, 0.8333, 0.5343], ["C", 0.1667, 1.0, 0.5343], ["C", 0.3333, 0.3333, 0.5343], ["C", 0.5, 0.6667, 0.5343], ["C", 0.5, 0.1667, 0.5343], ["C", 0.6667, 0.5, 0.5343], ["C", 0.8333, 0.8333, 0.5343], ["C", 0.6667, 1.0, 0.5343], ["C", 0.8333, 0.3333, 0.5343], ["C", 0.0, 0.6667, 0.5343], ["C", 0.0, 0.1667, 0.5343], ["Si", 0.1667, 0.5, 0.4926], ["Si", 0.3333, 0.8333, 0.4926], ["Si", 0.1667, 1.0, 0.4926], ["Si", 0.3333, 0.3333, 0.4926], ["Si", 0.5, 0.6667, 0.4926], ["Si", 0.5, 0.1667, 0.4926], ["Si", 0.6667, 0.5, 0.4926], ["Si", 0.8333, 0.8333, 0.4926], ["Si", 0.6667, 1.0, 0.4926], ["Si", 0.8333, 0.3333, 0.4926], ["Si", 0.0, 0.6667, 0.4926], ["Si", 0.0, 0.1667, 0.4926], ["C", 0.1667, 0.6667, 0.4787], ["C", 0.3333, 0.0, 0.4787], ["C", 0.1667, 0.1667, 0.4787], ["C", 0.3333, 0.5, 0.4787], ["C", 0.5, 0.8333, 0.4787], ["C", 0.5, 0.3333, 0.4787], ["C", 0.6667, 0.6667, 0.4787], ["C", 0.8333, 0.0, 0.4787], ["C", 0.6667, 0.1667, 0.4787], ["C", 0.8333, 0.5, 0.4787], ["C", 0.0, 0.8333, 0.4787], ["C", 0.0, 0.3333, 0.4787], ["Si", 0.1667, 0.6667, 0.4371], ["Si", 0.3333, 0.0, 0.4371], ["Si", 0.1667, 0.1667, 0.4371], ["Si", 0.3333, 0.5, 0.4371], ["Si", 0.5, 0.8333, 0.4371], ["Si", 0.5, 0.3333, 0.4371], ["Si", 0.6667, 0.6667, 0.4371], ["Si", 0.8333, 0.0, 0.4371], ["Si", 0.6667, 0.1667, 0.4371], ["Si", 0.8333, 0.5, 0.4371], ["Si", 0.0, 0.8333, 0.4371], ["Si", 0.0, 0.3333, 0.4371], ["C", 1.0, 0.5, 0.4234], ["C", 0.1667, 0.8333, 0.4234], ["C", 0.0, 0.0, 0.4234], ["C", 0.1667, 0.3333, 0.4234], ["C", 0.3333, 0.6667, 0.4234], ["C", 0.3333, 0.1667, 0.4234], ["C", 0.5, 0.5, 0.4234], ["C", 0.6667, 0.8333, 0.4234], ["C", 0.5, 1.0, 0.4234], ["C", 0.6667, 0.3333, 0.4234], ["C", 0.8333, 0.6667, 0.4234], ["C", 0.8333, 0.1667, 0.4234], ["Si", 1.0, 0.5, 0.3817], ["Si", 0.1667, 0.8333, 0.3817], ["Si", 0.0, 0.0, 0.3817], ["Si", 0.1667, 0.3333, 0.3817], ["Si", 0.3333, 0.6667, 0.3817], ["Si", 0.3333, 0.1667, 0.3817], ["Si", 0.5, 0.5, 0.3817], ["Si", 0.6667, 0.8333, 0.3817], ["Si", 0.5, 1.0, 0.3817], ["Si", 0.6667, 0.3333, 0.3817], ["Si", 0.8333, 0.6667, 0.3817], ["Si", 0.8333, 0.1667, 0.3817], ["C", 0.1667, 0.6667, 0.3678], ["C", 0.3333, 0.0, 0.3678], ["C", 0.1667, 0.1667, 0.3678], ["C", 0.3333, 0.5, 0.3678], ["C", 0.5, 0.8333, 0.3678], ["C", 0.5, 0.3333, 0.3678], ["C", 0.6667, 0.6667, 0.3678], ["C", 0.8333, 0.0, 0.3678], ["C", 0.6667, 0.1667, 0.3678], ["C", 0.8333, 0.5, 0.3678], ["C", 0.0, 0.8333, 0.3678], ["C", 0.0, 0.3333, 0.3678], ["H", 0.1667, 0.6667, 0.3443], ["H", 0.3333, 0.0, 0.3443], ["H", 0.1667, 0.1667, 0.3443], ["H", 0.3333, 0.5, 0.3443], ["H", 0.5, 0.8333, 0.3443], ["H", 0.5, 0.3333, 0.3443], ["H", 0.6667, 0.6667, 0.3443], ["H", 0.8333, 0.0, 0.3443], ["H", 0.6667, 0.1667, 0.3443], ["H", 0.8333, 0.5, 0.3443], ["H", 0.0, 0.8333, 0.3443], ["H", 0.0, 0.3333, 0.3443], ["Si", 0.0009, 0.5067, 0.9979], ["Si", 0.1508, 0.8285, 0.9999], ["Si", 0.9886, 0.9965, 0.999], ["Si", 0.161, 0.337, 0.0021], ["Si", 0.3358, 0.6686, 0.0034], ["Si", 0.3213, 0.1565, 0.9976], ["Si", 0.487, 0.4958, 0.9996], ["Si", 0.6615, 0.8333, 0.002], ["Si", 0.4944, 0.996, 0.0007], ["Si", 0.6604, 0.3352, 0.9985], ["Si", 0.8245, 0.6684, 0.9995], ["Si", 0.8288, 0.1699, 0.9987], ["C", 0.1648, 0.6683, 0.0136], ["C", 0.325, 0.9948, 0.0128], ["C", 0.1591, 0.1643, 0.0121], ["C", 0.3284, 0.4993, 0.0161], ["C", 0.4994, 0.8361, 0.0161], ["C", 0.4906, 0.3286, 0.012], ["C", 0.657, 0.6622, 0.0139], ["C", 0.8286, 0.0034, 0.0138], ["C", 0.6612, 0.1678, 0.0124], ["C", 0.8305, 0.5023, 0.0118], ["C", 0.9902, 0.8335, 0.0146], ["C", 0.9931, 0.3363, 0.0132], ["Si", 0.1659, 0.6668, 0.0554], ["Si", 0.3317, 0.9991, 0.055], ["Si", 0.1654, 0.1656, 0.0548], ["Si", 0.3331, 0.4999, 0.0565], ["Si", 0.5004, 0.8341, 0.0566], ["Si", 0.4981, 0.3321, 0.0546], ["Si", 0.6649, 0.6654, 0.0555], ["Si", 0.833, 0.0012, 0.0554], ["Si", 0.666, 0.1671, 0.0549], ["Si", 0.8331, 0.5006, 0.0546], ["Si", 0.9982, 0.8335, 0.0556], ["Si", 0.9983, 0.3341, 0.0552], ["C", 0.1667, 0.5, 0.0692], ["C", 0.3333, 0.8333, 0.0692], ["C", 0.1667, 1.0, 0.0692], ["C", 0.3333, 0.3333, 0.0692], ["C", 0.5, 0.6667, 0.0692], ["C", 0.5, 0.1667, 0.0692], ["C", 0.6667, 0.5, 0.0692], ["C", 0.8333, 0.8333, 0.0692], ["C", 0.6667, 1.0, 0.0692], ["C", 0.8333, 0.3333, 0.0692], ["C", 0.0, 0.6667, 0.0692], ["C", 0.0, 0.1667, 0.0692], ["Si", 0.1667, 0.5, 0.1109], ["Si", 0.3333, 0.8333, 0.1109], ["Si", 0.1667, 1.0, 0.1109], ["Si", 0.3333, 0.3333, 0.1109], ["Si", 0.5, 0.6667, 0.1109], ["Si", 0.5, 0.1667, 0.1109], ["Si", 0.6667, 0.5, 0.1109], ["Si", 0.8333, 0.8333, 0.1109], ["Si", 0.6667, 1.0, 0.1109], ["Si", 0.8333, 0.3333, 0.1109], ["Si", 0.0, 0.6667, 0.1109], ["Si", 0.0, 0.1667, 0.1109], ["C", 0.1667, 0.6667, 0.1248], ["C", 0.3333, 0.0, 0.1248], ["C", 0.1667, 0.1667, 0.1248], ["C", 0.3333, 0.5, 0.1248], ["C", 0.5, 0.8333, 0.1248], ["C", 0.5, 0.3333, 0.1248], ["C", 0.6667, 0.6667, 0.1248], ["C", 0.8333, 0.0, 0.1248], ["C", 0.6667, 0.1667, 0.1248], ["C", 0.8333, 0.5, 0.1248], ["C", 0.0, 0.8333, 0.1248], ["C", 0.0, 0.3333, 0.1248], ["Si", 0.1667, 0.6667, 0.1664], ["Si", 0.3333, 0.0, 0.1664], ["Si", 0.1667, 0.1667, 0.1664], ["Si", 0.3333, 0.5, 0.1664], ["Si", 0.5, 0.8333, 0.1664], ["Si", 0.5, 0.3333, 0.1664], ["Si", 0.6667, 0.6667, 0.1664], ["Si", 0.8333, 0.0, 0.1664], ["Si", 0.6667, 0.1667, 0.1664], ["Si", 0.8333, 0.5, 0.1664], ["Si", 0.0, 0.8333, 0.1664], ["Si", 0.0, 0.3333, 0.1664], ["C", 1.0, 0.5, 0.1801], ["C", 0.1667, 0.8333, 0.1801], ["C", 0.0, 0.0, 0.1801], ["C", 0.1667, 0.3333, 0.1801], ["C", 0.3333, 0.6667, 0.1801], ["C", 0.3333, 0.1667, 0.1801], ["C", 0.5, 0.5, 0.1801], ["C", 0.6667, 0.8333, 0.1801], ["C", 0.5, 1.0, 0.1801], ["C", 0.6667, 0.3333, 0.1801], ["C", 0.8333, 0.6667, 0.1801], ["C", 0.8333, 0.1667, 0.1801], ["Si", 1.0, 0.5, 0.2218], ["Si", 0.1667, 0.8333, 0.2218], ["Si", 0.0, 0.0, 0.2218], ["Si", 0.1667, 0.3333, 0.2218], ["Si", 0.3333, 0.6667, 0.2218], ["Si", 0.3333, 0.1667, 0.2218], ["Si", 0.5, 0.5, 0.2218], ["Si", 0.6667, 0.8333, 0.2218], ["Si", 0.5, 1.0, 0.2218], ["Si", 0.6667, 0.3333, 0.2218], ["Si", 0.8333, 0.6667, 0.2218], ["Si", 0.8333, 0.1667, 0.2218], ["C", 0.1667, 0.6667, 0.2357], ["C", 0.3333, 0.0, 0.2357], ["C", 0.1667, 0.1667, 0.2357], ["C", 0.3333, 0.5, 0.2357], ["C", 0.5, 0.8333, 0.2357], ["C", 0.5, 0.3333, 0.2357], ["C", 0.6667, 0.6667, 0.2357], ["C", 0.8333, 0.0, 0.2357], ["C", 0.6667, 0.1667, 0.2357], ["C", 0.8333, 0.5, 0.2357], ["C", 0.0, 0.8333, 0.2357], ["C", 0.0, 0.3333, 0.2357], ["H", 0.1667, 0.6667, 0.2593], ["H", 0.3333, 0.0, 0.2593], ["H", 0.1667, 0.1667, 0.2593], ["H", 0.3333, 0.5, 0.2593], ["H", 0.5, 0.8333, 0.2593], ["H", 0.5, 0.3333, 0.2593], ["H", 0.6667, 0.6667, 0.2593], ["H", 0.8333, 0.0, 0.2593], ["H", 0.6667, 0.1667, 0.2593], ["H", 0.8333, 0.5, 0.2593], ["H", 0.0, 0.8333, 0.2593], ["H", 0.0, 0.3333, 0.2593], ["O", 0.1737, 0.3327, 0.6375], ["O", 0.5277, 0.0169, 0.6375], ["O", 0.9338, 0.9906, 0.8743], ["Si", 0.4586, 0.8105, 0.8829], ["O", 0.2074, 0.1739, 0.7884], ["Si", 0.1254, 0.7281, 0.8759], ["O", 0.7639, 0.7096, 0.6886], ["O", 0.2665, 0.7803, 0.9339], ["Si", 0.3061, 0.1558, 0.9268], ["O", 0.7833, 0.3003, 0.7521], ["O", 0.1922, 0.0477, 0.9021], ["O", 0.6956, 0.4737, 0.9102], ["Si", 0.8068, 0.8269, 0.95], ["O", 0.2788, 0.2888, 0.9257], ["Si", 0.1767, 0.1966, 0.6532], ["O", 0.0424, 0.655, 0.9077], ["Si", 0.1698, 0.026, 0.8067], ["O", 0.4933, 0.9717, 0.9649], ["Si", 0.46, 0.0178, 0.8083], ["O", 0.0505, 0.4842, 0.7459], ["Si", 0.8228, 0.0585, 0.7142], ["O", 0.2301, 0.6397, 0.7936], ["O", 0.6335, 0.8899, 0.8715], ["O", 0.313, 0.6781, 0.6375], ["O", 0.2087, 0.7211, 0.6825], ["O", 0.373, 0.6805, 0.9683], ["O", 0.2996, 0.9908, 0.7997], ["Si", 0.8764, 0.7452, 0.7858], ["O", 0.4863, 0.5188, 0.8991], ["O", 0.5091, 0.8805, 0.6791], ["O", 0.2857, 0.5232, 0.9192], ["O", 0.1924, 0.2448, 0.6869], ["O", 0.6715, 0.8337, 0.9658], ["O", 0.7746, 0.4085, 0.8386], ["Si", 0.4455, 0.1681, 0.7118], ["Si", 0.607, 0.4937, 0.8831], ["Si", 0.0977, 0.6838, 0.9416], ["O", 0.3545, 0.2357, 0.726], ["O", 0.4541, 0.4818, 0.9637], ["O", 0.0605, 0.8311, 0.8677], ["Si", 0.6551, 0.0281, 0.6629], ["O", 0.5921, 0.0717, 0.7856], ["Si", 0.0896, 0.9934, 0.8722], ["O", 0.9281, 0.2355, 0.7138], ["O", 0.5328, 0.3399, 0.8664], ["O", 0.4646, 0.6944, 0.7699], ["Si", 0.9306, 0.5236, 0.8245], ["Si", 0.7036, 0.322, 0.6777], ["O", 0.1676, 0.3645, 0.9671], ["Si", 0.1035, 0.4872, 0.7804], ["O", 0.8327, 0.7164, 0.7503], ["Si", 0.2629, 0.3132, 0.7189], ["O", 0.7105, 0.3596, 0.6422], ["O", 0.1288, 0.2309, 0.7415], ["Si", 0.9068, 0.3661, 0.7269], ["P", 0.8549, 0.213, 0.928], ["O", 0.5072, 0.8337, 0.9174], ["O", 0.7982, 0.1361, 0.6384], ["Si", 0.3722, 0.8551, 0.6974], ["O", 0.5533, 0.3057, 0.6905], ["O", 0.3655, 0.7579, 0.7254], ["Si", 0.7055, 0.6904, 0.6551], ["Si", 0.6072, 0.6002, 0.8231], ["O", 0.7705, 0.9964, 0.6818], ["Si", 0.402, 0.7057, 0.8014], ["O", 0.6906, 0.028, 0.7365], ["Si", 0.7817, 0.9358, 0.8917], ["O", 0.7962, 0.0598, 0.9145], ["O", 0.0537, 0.6045, 0.8502], ["O", 0.7346, 0.248, 0.9183], ["O", 0.0999, 0.8029, 0.9652], ["O", 0.1801, 0.3873, 0.7835], ["O", 0.2455, 0.3734, 0.8698], ["O", 0.3152, 0.1838, 0.6402], ["O", 0.0192, 0.9005, 0.7926], ["O", 0.9489, 0.1385, 0.7827], ["O", 0.443, 0.8602, 0.8175], ["P", 0.1831, 0.6894, 0.65], ["O", 0.0203, 0.5346, 0.9616], ["O", 0.6025, 0.7219, 0.7244], ["O", 0.3431, 0.4896, 0.7238], ["O", 0.8304, 0.1797, 0.9624], ["O", 0.8798, 0.9485, 0.7249], ["O", 0.5537, 0.5447, 0.6422], ["O", 0.6722, 0.6176, 0.8572], ["O", 0.3826, 0.6439, 0.8719], ["O", 0.5174, 0.1411, 0.7398], ["O", 0.0431, 0.5489, 0.6403], ["O", 0.31, 0.8244, 0.8763], ["O", 0.9142, 0.6304, 0.8011], ["O", 0.9553, 0.9698, 0.9629], ["Si", 0.5994, 0.3297, 0.8352], ["Si", 0.7725, 0.7739, 0.7227], ["O", 0.6829, 0.8185, 0.6389], ["O", 0.6582, 0.3455, 0.9628], ["O", 0.5234, 0.1566, 0.8304], ["O", 0.9735, 0.4285, 0.8036], ["O", 0.5683, 0.435, 0.8132], ["Si", 0.3023, 0.4234, 0.9449], ["P", 0.3367, 0.4989, 0.8878], ["P", 0.1025, 0.2221, 0.7753], ["O", 0.2945, 0.1175, 0.9623], ["O", 0.0365, 0.0455, 0.6403], ["O", 0.7783, 0.8142, 0.9149], ["O", 0.1654, 0.0676, 0.841], ["O", 0.4726, 0.2031, 0.9193], ["O", 0.7333, 0.7246, 0.8029], ["Si", 0.44, 0.6621, 0.7352], ["O", 0.9997, 0.3196, 0.9187], ["O", 0.3532, 0.9989, 0.6987], ["O", 0.4684, 0.6243, 0.8213], ["O", 0.6685, 0.1602, 0.6835], ["Si", 0.6384, 0.3203, 0.9277], ["Si", 0.4193, 0.8197, 0.9467], ["Si", 0.6511, 0.1351, 0.7538], ["O", 0.8371, 0.6841, 0.6378], ["O", 0.8106, 0.6858, 0.9634], ["O", 0.8484, 0.424, 0.6985], ["O", 0.1768, 0.8206, 0.6369]]}, "structure_after_r2scan": {"lattice_angstrom": [[9.228, 5.328, 0.0], [-9.228, 5.328, 0.0], [0.0, 0.0, 45.408]], "sites_fractional": [["Si", 0.008, 0.5052, 0.6031], ["Si", 0.173, 0.8358, 0.6011], ["Si", 0.0087, 0.008, 0.604], ["Si", 0.1717, 0.3356, 0.6025], ["Si", 0.3384, 0.6699, 0.6009], ["Si", 0.3366, 0.171, 0.6046], ["Si", 0.5135, 0.5072, 0.6059], ["Si", 0.6741, 0.8312, 0.6027], ["Si", 0.5098, 0.0035, 0.6034], ["Si", 0.6788, 0.3355, 0.6075], ["Si", 0.8401, 0.6712, 0.6021], ["Si", 0.8296, 0.159, 0.6046], ["C", 0.1712, 0.6685, 0.5876], ["C", 0.3399, 0.0044, 0.5908], ["C", 0.1727, 0.1706, 0.5883], ["C", 0.3418, 0.5032, 0.5908], ["C", 0.5068, 0.8346, 0.5894], ["C", 0.5089, 0.3365, 0.593], ["C", 0.6724, 0.6669, 0.5881], ["C", 0.8391, 0.9995, 0.5896], ["C", 0.672, 0.1715, 0.5895], ["C", 0.8399, 0.5024, 0.591], ["C", 0.0073, 0.839, 0.59], ["C", 0.0012, 0.3337, 0.5915], ["Si", 0.1668, 0.6665, 0.547], ["Si", 0.3347, 0.0014, 0.5484], ["Si", 0.1674, 0.1669, 0.5477], ["Si", 0.3357, 0.5003, 0.5484], ["Si", 0.5016, 0.8336, 0.5479], ["Si", 0.5021, 0.3339, 0.5495], ["Si", 0.667, 0.6663, 0.5476], ["Si", 0.8344, 0.9998, 0.5482], ["Si", 0.6675, 0.1682, 0.5484], ["Si", 0.8338, 0.4993, 0.5486], ["Si", 0.001, 0.8348, 0.5481], ["Si", 0.9992, 0.3328, 0.5487], ["C", 0.1667, 0.5, 0.5343], ["C", 0.3333, 0.8333, 0.5343], ["C", 0.1667, 1.0, 0.5343], ["C", 0.3333, 0.3333, 0.5343], ["C", 0.5, 0.6667, 0.5343], ["C", 0.5, 0.1667, 0.5343], ["C", 0.6667, 0.5, 0.5343], ["C", 0.8333, 0.8333, 0.5343], ["C", 0.6667, 1.0, 0.5343], ["C", 0.8333, 0.3333, 0.5343], ["C", 0.0, 0.6667, 0.5343], ["C", 0.0, 0.1667, 0.5343], ["Si", 0.1667, 0.5, 0.4926], ["Si", 0.3333, 0.8333, 0.4926], ["Si", 0.1667, 1.0, 0.4926], ["Si", 0.3333, 0.3333, 0.4926], ["Si", 0.5, 0.6667, 0.4926], ["Si", 0.5, 0.1667, 0.4926], ["Si", 0.6667, 0.5, 0.4926], ["Si", 0.8333, 0.8333, 0.4926], ["Si", 0.6667, 1.0, 0.4926], ["Si", 0.8333, 0.3333, 0.4926], ["Si", 0.0, 0.6667, 0.4926], ["Si", 0.0, 0.1667, 0.4926], ["C", 0.1667, 0.6667, 0.4787], ["C", 0.3333, 0.0, 0.4787], ["C", 0.1667, 0.1667, 0.4787], ["C", 0.3333, 0.5, 0.4787], ["C", 0.5, 0.8333, 0.4787], ["C", 0.5, 0.3333, 0.4787], ["C", 0.6667, 0.6667, 0.4787], ["C", 0.8333, 0.0, 0.4787], ["C", 0.6667, 0.1667, 0.4787], ["C", 0.8333, 0.5, 0.4787], ["C", 0.0, 0.8333, 0.4787], ["C", 0.0, 0.3333, 0.4787], ["Si", 0.1667, 0.6667, 0.4371], ["Si", 0.3333, 0.0, 0.4371], ["Si", 0.1667, 0.1667, 0.4371], ["Si", 0.3333, 0.5, 0.4371], ["Si", 0.5, 0.8333, 0.4371], ["Si", 0.5, 0.3333, 0.4371], ["Si", 0.6667, 0.6667, 0.4371], ["Si", 0.8333, 0.0, 0.4371], ["Si", 0.6667, 0.1667, 0.4371], ["Si", 0.8333, 0.5, 0.4371], ["Si", 0.0, 0.8333, 0.4371], ["Si", 0.0, 0.3333, 0.4371], ["C", 1.0, 0.5, 0.4234], ["C", 0.1667, 0.8333, 0.4234], ["C", 0.0, 0.0, 0.4234], ["C", 0.1667, 0.3333, 0.4234], ["C", 0.3333, 0.6667, 0.4234], ["C", 0.3333, 0.1667, 0.4234], ["C", 0.5, 0.5, 0.4234], ["C", 0.6667, 0.8333, 0.4234], ["C", 0.5, 1.0, 0.4234], ["C", 0.6667, 0.3333, 0.4234], ["C", 0.8333, 0.6667, 0.4234], ["C", 0.8333, 0.1667, 0.4234], ["Si", 1.0, 0.5, 0.3817], ["Si", 0.1667, 0.8333, 0.3817], ["Si", 0.0, 0.0, 0.3817], ["Si", 0.1667, 0.3333, 0.3817], ["Si", 0.3333, 0.6667, 0.3817], ["Si", 0.3333, 0.1667, 0.3817], ["Si", 0.5, 0.5, 0.3817], ["Si", 0.6667, 0.8333, 0.3817], ["Si", 0.5, 1.0, 0.3817], ["Si", 0.6667, 0.3333, 0.3817], ["Si", 0.8333, 0.6667, 0.3817], ["Si", 0.8333, 0.1667, 0.3817], ["C", 0.1667, 0.6667, 0.3678], ["C", 0.3333, 0.0, 0.3678], ["C", 0.1667, 0.1667, 0.3678], ["C", 0.3333, 0.5, 0.3678], ["C", 0.5, 0.8333, 0.3678], ["C", 0.5, 0.3333, 0.3678], ["C", 0.6667, 0.6667, 0.3678], ["C", 0.8333, 0.0, 0.3678], ["C", 0.6667, 0.1667, 0.3678], ["C", 0.8333, 0.5, 0.3678], ["C", 0.0, 0.8333, 0.3678], ["C", 0.0, 0.3333, 0.3678], ["H", 0.1667, 0.6667, 0.3443], ["H", 0.3333, 0.0, 0.3443], ["H", 0.1667, 0.1667, 0.3443], ["H", 0.3333, 0.5, 0.3443], ["H", 0.5, 0.8333, 0.3443], ["H", 0.5, 0.3333, 0.3443], ["H", 0.6667, 0.6667, 0.3443], ["H", 0.8333, 0.0, 0.3443], ["H", 0.6667, 0.1667, 0.3443], ["H", 0.8333, 0.5, 0.3443], ["H", 0.0, 0.8333, 0.3443], ["H", 0.0, 0.3333, 0.3443], ["Si", 0.001, 0.5025, 0.9985], ["Si", 0.1495, 0.8241, 0.0002], ["Si", 0.9877, 0.9926, 0.9991], ["Si", 0.1611, 0.3332, 0.0018], ["Si", 0.3341, 0.6655, 0.0031], ["Si", 0.3202, 0.1527, 0.998], ["Si", 0.4873, 0.4933, 0.9997], ["Si", 0.6606, 0.8299, 0.0019], ["Si", 0.4941, 0.9927, 0.0006], ["Si", 0.6599, 0.3308, 0.9987], ["Si", 0.8239, 0.6645, 0.9998], ["Si", 0.8287, 0.1656, 0.9989], ["C", 0.1642, 0.6654, 0.0141], ["C", 0.3248, 0.9917, 0.0128], ["C", 0.1584, 0.1613, 0.0123], ["C", 0.3277, 0.4967, 0.0158], ["C", 0.4983, 0.8325, 0.016], ["C", 0.4906, 0.3259, 0.0119], ["C", 0.6566, 0.6595, 0.0142], ["C", 0.8278, 0.0001, 0.0139], ["C", 0.6612, 0.1646, 0.0125], ["C", 0.8297, 0.4985, 0.0118], ["C", 0.99, 0.8307, 0.0148], ["C", 0.9934, 0.3324, 0.0132], ["Si", 0.1661, 0.6664, 0.0555], ["Si", 0.3316, 0.9982, 0.0549], ["Si", 0.165, 0.1649, 0.0548], ["Si", 0.3329, 0.4996, 0.0563], ["Si", 0.5003, 0.8335, 0.0565], ["Si", 0.4979, 0.3316, 0.0545], ["Si", 0.6646, 0.6648, 0.0555], ["Si", 0.8328, 0.0005, 0.0554], ["Si", 0.6658, 0.1662, 0.0548], ["Si", 0.833, 0.4999, 0.0546], ["Si", 0.9982, 0.8331, 0.0557], ["Si", 0.9985, 0.3334, 0.0551], ["C", 0.1667, 0.5, 0.0692], ["C", 0.3333, 0.8333, 0.0692], ["C", 0.1667, 1.0, 0.0692], ["C", 0.3333, 0.3333, 0.0692], ["C", 0.5, 0.6667, 0.0692], ["C", 0.5, 0.1667, 0.0692], ["C", 0.6667, 0.5, 0.0692], ["C", 0.8333, 0.8333, 0.0692], ["C", 0.6667, 1.0, 0.0692], ["C", 0.8333, 0.3333, 0.0692], ["C", 0.0, 0.6667, 0.0692], ["C", 0.0, 0.1667, 0.0692], ["Si", 0.1667, 0.5, 0.1109], ["Si", 0.3333, 0.8333, 0.1109], ["Si", 0.1667, 1.0, 0.1109], ["Si", 0.3333, 0.3333, 0.1109], ["Si", 0.5, 0.6667, 0.1109], ["Si", 0.5, 0.1667, 0.1109], ["Si", 0.6667, 0.5, 0.1109], ["Si", 0.8333, 0.8333, 0.1109], ["Si", 0.6667, 1.0, 0.1109], ["Si", 0.8333, 0.3333, 0.1109], ["Si", 0.0, 0.6667, 0.1109], ["Si", 0.0, 0.1667, 0.1109], ["C", 0.1667, 0.6667, 0.1248], ["C", 0.3333, 0.0, 0.1248], ["C", 0.1667, 0.1667, 0.1248], ["C", 0.3333, 0.5, 0.1248], ["C", 0.5, 0.8333, 0.1248], ["C", 0.5, 0.3333, 0.1248], ["C", 0.6667, 0.6667, 0.1248], ["C", 0.8333, 0.0, 0.1248], ["C", 0.6667, 0.1667, 0.1248], ["C", 0.8333, 0.5, 0.1248], ["C", 0.0, 0.8333, 0.1248], ["C", 0.0, 0.3333, 0.1248], ["Si", 0.1667, 0.6667, 0.1664], ["Si", 0.3333, 0.0, 0.1664], ["Si", 0.1667, 0.1667, 0.1664], ["Si", 0.3333, 0.5, 0.1664], ["Si", 0.5, 0.8333, 0.1664], ["Si", 0.5, 0.3333, 0.1664], ["Si", 0.6667, 0.6667, 0.1664], ["Si", 0.8333, 0.0, 0.1664], ["Si", 0.6667, 0.1667, 0.1664], ["Si", 0.8333, 0.5, 0.1664], ["Si", 0.0, 0.8333, 0.1664], ["Si", 0.0, 0.3333, 0.1664], ["C", 1.0, 0.5, 0.1801], ["C", 0.1667, 0.8333, 0.1801], ["C", 0.0, 0.0, 0.1801], ["C", 0.1667, 0.3333, 0.1801], ["C", 0.3333, 0.6667, 0.1801], ["C", 0.3333, 0.1667, 0.1801], ["C", 0.5, 0.5, 0.1801], ["C", 0.6667, 0.8333, 0.1801], ["C", 0.5, 1.0, 0.1801], ["C", 0.6667, 0.3333, 0.1801], ["C", 0.8333, 0.6667, 0.1801], ["C", 0.8333, 0.1667, 0.1801], ["Si", 1.0, 0.5, 0.2218], ["Si", 0.1667, 0.8333, 0.2218], ["Si", 0.0, 0.0, 0.2218], ["Si", 0.1667, 0.3333, 0.2218], ["Si", 0.3333, 0.6667, 0.2218], ["Si", 0.3333, 0.1667, 0.2218], ["Si", 0.5, 0.5, 0.2218], ["Si", 0.6667, 0.8333, 0.2218], ["Si", 0.5, 1.0, 0.2218], ["Si", 0.6667, 0.3333, 0.2218], ["Si", 0.8333, 0.6667, 0.2218], ["Si", 0.8333, 0.1667, 0.2218], ["C", 0.1667, 0.6667, 0.2357], ["C", 0.3333, 0.0, 0.2357], ["C", 0.1667, 0.1667, 0.2357], ["C", 0.3333, 0.5, 0.2357], ["C", 0.5, 0.8333, 0.2357], ["C", 0.5, 0.3333, 0.2357], ["C", 0.6667, 0.6667, 0.2357], ["C", 0.8333, 0.0, 0.2357], ["C", 0.6667, 0.1667, 0.2357], ["C", 0.8333, 0.5, 0.2357], ["C", 0.0, 0.8333, 0.2357], ["C", 0.0, 0.3333, 0.2357], ["H", 0.1667, 0.6667, 0.2593], ["H", 0.3333, 0.0, 0.2593], ["H", 0.1667, 0.1667, 0.2593], ["H", 0.3333, 0.5, 0.2593], ["H", 0.5, 0.8333, 0.2593], ["H", 0.5, 0.3333, 0.2593], ["H", 0.6667, 0.6667, 0.2593], ["H", 0.8333, 0.0, 0.2593], ["H", 0.6667, 0.1667, 0.2593], ["H", 0.8333, 0.5, 0.2593], ["H", 0.0, 0.8333, 0.2593], ["H", 0.0, 0.3333, 0.2593], ["O", 0.1741, 0.3249, 0.6382], ["O", 0.5269, 0.002, 0.6382], ["O", 0.9322, 0.9747, 0.8743], ["Si", 0.456, 0.7955, 0.8824], ["O", 0.2015, 0.1275, 0.7875], ["Si", 0.1189, 0.7047, 0.8766], ["O", 0.7547, 0.69, 0.6885], ["O", 0.2654, 0.7866, 0.934], ["Si", 0.3032, 0.1418, 0.9273], ["O", 0.7784, 0.2652, 0.7553], ["O", 0.1878, 0.0338, 0.9028], ["O", 0.691, 0.4504, 0.9095], ["Si", 0.8039, 0.819, 0.9503], ["O", 0.2875, 0.2817, 0.9254], ["Si", 0.1733, 0.1858, 0.6534], ["O", 0.0427, 0.6307, 0.9085], ["Si", 0.1634, 0.985, 0.8076], ["O", 0.4946, 0.9681, 0.9648], ["Si", 0.4546, 0.9769, 0.8104], ["O", 0.0448, 0.4475, 0.7497], ["Si", 0.8145, 0.0295, 0.7151], ["O", 0.2223, 0.5947, 0.7978], ["O", 0.6329, 0.8778, 0.8719], ["O", 0.3114, 0.67, 0.6373], ["O", 0.2086, 0.7046, 0.6829], ["O", 0.3663, 0.6768, 0.9677], ["O", 0.2931, 0.9481, 0.8025], ["Si", 0.8722, 0.7027, 0.7851], ["O", 0.4873, 0.5008, 0.8969], ["O", 0.5104, 0.8583, 0.6788], ["O", 0.2921, 0.514, 0.9184], ["O", 0.1824, 0.2233, 0.6875], ["O", 0.6694, 0.8279, 0.9658], ["O", 0.7681, 0.3722, 0.8407], ["Si", 0.4459, 0.1452, 0.713], ["Si", 0.6023, 0.4645, 0.8819], ["Si", 0.0985, 0.6744, 0.9422], ["O", 0.3459, 0.2055, 0.7255], ["O", 0.4559, 0.4795, 0.9638], ["O", 0.0511, 0.8076, 0.8706], ["Si", 0.6558, 0.0093, 0.6628], ["O", 0.5794, 0.0276, 0.7861], ["Si", 0.0852, 0.9722, 0.873], ["O", 0.9216, 0.2056, 0.7162], ["O", 0.5231, 0.3065, 0.8666], ["O", 0.4521, 0.664, 0.7711], ["Si", 0.9225, 0.4859, 0.8258], ["Si", 0.7047, 0.3023, 0.6791], ["O", 0.1701, 0.3548, 0.9665], ["Si", 0.0966, 0.4435, 0.784], ["O", 0.837, 0.6857, 0.7492], ["Si", 0.2545, 0.2838, 0.7197], ["O", 0.7114, 0.3469, 0.6437], ["O", 0.1224, 0.1975, 0.7425], ["Si", 0.9012, 0.3352, 0.7298], ["P", 0.8551, 0.2007, 0.9282], ["O", 0.5009, 0.8222, 0.9171], ["O", 0.7975, 0.1222, 0.6388], ["Si", 0.3754, 0.832, 0.6978], ["O", 0.5553, 0.2856, 0.6926], ["O", 0.3668, 0.7305, 0.7251], ["Si", 0.7007, 0.6818, 0.6549], ["Si", 0.6029, 0.5573, 0.8217], ["O", 0.7719, 0.9776, 0.6819], ["Si", 0.3955, 0.6656, 0.8036], ["O", 0.6767, 0.9967, 0.736], ["Si", 0.781, 0.9232, 0.8919], ["O", 0.8011, 0.0477, 0.9151], ["O", 0.0438, 0.5815, 0.8509], ["O", 0.7293, 0.2272, 0.9187], ["O", 0.0919, 0.7884, 0.9659], ["O", 0.1713, 0.3416, 0.7864], ["O", 0.2407, 0.3594, 0.8694], ["O", 0.3131, 0.1758, 0.6405], ["O", 0.0134, 0.8546, 0.7946], ["O", 0.943, 0.0916, 0.7839], ["O", 0.4396, 0.8206, 0.8201], ["P", 0.1822, 0.6802, 0.6503], ["O", 0.025, 0.5264, 0.9624], ["O", 0.5973, 0.6837, 0.7274], ["O", 0.334, 0.459, 0.7255], ["O", 0.8321, 0.1708, 0.9626], ["O", 0.8687, 0.9185, 0.7263], ["O", 0.5505, 0.537, 0.6419], ["O", 0.674, 0.5826, 0.8553], ["O", 0.3874, 0.6303, 0.871], ["O", 0.5135, 0.1223, 0.7423], ["O", 0.0413, 0.5411, 0.6406], ["O", 0.3034, 0.8029, 0.8759], ["O", 0.9029, 0.5815, 0.7999], ["O", 0.9524, 0.9619, 0.9631], ["Si", 0.5932, 0.2902, 0.8362], ["Si", 0.7676, 0.744, 0.7235], ["O", 0.6782, 0.8112, 0.6388], ["O", 0.658, 0.3349, 0.9629], ["O", 0.5216, 0.1167, 0.8324], ["O", 0.9681, 0.385, 0.8076], ["O", 0.563, 0.3907, 0.8127], ["Si", 0.3052, 0.4147, 0.9446], ["P", 0.338, 0.4844, 0.8869], ["P", 0.0959, 0.1791, 0.7762], ["O", 0.2881, 0.1083, 0.9629], ["O", 0.0338, 0.0369, 0.64], ["O", 0.7755, 0.8016, 0.9152], ["O", 0.1608, 0.037, 0.8412], ["O", 0.4684, 0.1811, 0.9205], ["O", 0.7243, 0.6789, 0.8005], ["Si", 0.4338, 0.6308, 0.7365], ["O", 0.9983, 0.3103, 0.9188], ["O", 0.3585, 0.9763, 0.7002], ["O", 0.4631, 0.5795, 0.8213], ["O", 0.667, 0.1391, 0.684], ["Si", 0.6345, 0.3007, 0.9281], ["Si", 0.4166, 0.8171, 0.9464], ["Si", 0.6415, 0.1022, 0.7551], ["O", 0.8346, 0.6807, 0.6377], ["O", 0.8065, 0.6781, 0.9639], ["O", 0.8461, 0.3974, 0.7015], ["O", 0.1763, 0.8127, 0.6378]]}, "definitions": "The barrier for holes is the channel's valence edge less the insulator's, and that for electrons is the insulator's conduction edge less the channel's. By our own rule, the glass's valence edge passes over one filled level for every 20 anions, which in oxides usually puts it 0.2 to 0.7 eV under the highest, and with nitrogen can put it further. Its conduction edge passes over up to as many empty levels that are spread over fewer than ten atoms.", "run_times": ["r²SCAN and HSE06 on the channel's crystal (8 atoms): 8 s on 16 vCPUs (Intel Xeon).", "melt, quench and vibrations of the glass with PET-MAD, 6 runs (116 atoms): 1,612 to 3,331 s each on 4 vCPUs (AMD EPYC, Intel Xeon).", "r²SCAN relaxation of the glass in the DFT code, 6 runs (116 atoms): 200 to 483 s each on 16 vCPUs (AMD EPYC).", "levels of the glass in the DFT code, once with HSE06 and twice with dielectric-dependent PBE0, 6 runs (116 atoms): 255 to 432 s each on 16 vCPUs (AMD EPYC, Intel Xeon).", "melt and quench of the insulator on the channel with PET-MAD, 10 runs (287 atoms): 837 to 2,538 s each on 16 vCPUs (AMD EPYC, Intel Xeon).", "r²SCAN relaxation of the stack in the DFT code, 10 runs (383 atoms): 173 to 317 s each on 16 vCPUs (AMD EPYC)."]}